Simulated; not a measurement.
{"formula": "V2Ni6Pd", "space_group": "C2/m", "property": "relaxed structure and formation energy", "method": {"name": "r²SCAN", "program": "dft", "known_error": "On alloys and other crystals with few anions or none in our tests, it missed measured formation enthalpies by 0.05 eV per atom and volumes by 1.5% on average. Its competing phases and elements may have used any of our builds. Put on one zero, their energies agreed within 0.13 meV per atom in nine of ten, but about one magnetic run in fifty ended in another state."}, "notes": ["A learned potential took the relaxation's first steps, and DFT finished it. No distortion of lower symmetry was looked for, except any that an order of spins or orbitals brings, so the crystal may be unstable against one.", "The hull is built from a list of measured and predicted phases of these elements, in the same method. Most of those were relaxed by a learned potential and then loosely by DFT, which in a few left the potential's cell as it was.", "In our tests the cohesive energies of 22 transition metals missed by 0.4 eV per atom on average, and a compound carries its elements' errors in proportion.", "The states at the Fermi level are averaged over about 0.1 eV.", "A label such as Ni1 counts that element's sites, in the structure's order.", "The formation energy is relative to bcc V, ferromagnetic fcc Ni and fcc Pd (ferromagnetic in r²SCAN, unlike the real metal; the moments lower that metal by about 10 meV per Pd atom).", "Our list of phases has no other structure of this formula, so none was compared."], "structure": {"cell": {"a": 8.071, "b": 3.518, "c": 7.609, "beta": 108.98}, "sites": [["V", "4i", 0.3199, 0, 0.7625], ["Ni", "4i", 0.0039, 0, 0.3382], ["Ni", "4i", 0.3334, 0, 0.1187], ["Ni", "4i", 0.3341, 0, 0.4462], ["Pd", "2a", 0, 0, 0]], "relaxed_in": "r²SCAN", "before_relaxation": {"source": "a calculated one from the Alexandria database", "space_group": "C2/m", "cell": {"a": 8.143, "b": 3.569, "c": 7.686, "beta": 108.77}, "sites": [["V", "4i", 0.3205, 0, 0.763], ["Ni", "4i", 0.0035, 0, 0.3377], ["Ni", "4i", 0.3336, 0, 0.1187], ["Ni", "4i", 0.334, 0, 0.4462], ["Pd", "2a", 0, 0, 0]]}}, "values": {"formation_energy_eV_per_atom": -0.163, "energy_above_hull_meV_per_atom": 46, "cohesive_energy_eV_per_atom": 4.76, "band_gap_eV": 0.0, "states_at_fermi_level_per_eV_per_atom": 0.82, "unenhanced_sommerfeld_coefficient_mJ_per_K2_per_mol_of_atoms": 1.93, "density_g_per_cm3": 9.11, "volume_Å3_per_atom": 11.35, "magnetic_order": "none", "dimensions_of_bonding": 3, "is_polar": false, "nearest_neighbours_Å": {"V–Ni": 2.42, "Ni–Ni": 2.47, "Ni–Pd": 2.54}, "neighbours": {"V": "10 Ni at 2.42 to 2.68 Å and 2 Pd at 2.60 Å [cuboctahedron]", "Ni1": "8 Ni at 2.47 to 2.53 Å, 3 V (1 at 2.47 and 2 at 2.53 Å) and 1 Pd at 2.56 Å [cuboctahedron]", "Ni2": "4 V (2 at 2.48, 1 at 2.65 and 1 at 2.68 Å), 5 Ni (1 at 2.49, 2 at 2.51 and 2 at 2.57 Å) and 3 Pd (1 at 2.54 and 2 at 2.55 Å) [cuboctahedron]", "Ni3": "3 V (2 at 2.42 and 1 at 2.45 Å) and 9 Ni at 2.47 to 2.53 Å [cuboctahedron]", "Pd": "8 Ni (2 at 2.54, 4 at 2.55 and 2 at 2.56 Å) and 4 V at 2.60 Å [cuboctahedron]"}, "shortest_distances_of_other_pairs_Å": {"V–V": 3.52, "Pd–Pd": 3.52}, "lowest_mixture_of_other_formulas": [{"formula": "VNi3", "space_group": "I4/mmm", "share_of_atoms": 0.8, "formation_energy_eV_per_atom": -0.223, "structure_is_from": "the Materials Project"}, {"formula": "VPd5", "space_group": "Cmmm", "share_of_atoms": 0.133, "formation_energy_eV_per_atom": -0.224, "structure_is_from": "Alexandria"}, {"formula": "Ni", "share_of_atoms": 0.067}], "energy_above_that_mixture_meV_per_atom": 46}, "notes_on_the_results": {"notes": ["No lower state came from starting with parallel or opposed spins."]}, "run_times": {"relaxation_and_ground_state": ["The learned potential PET-OMat, first guess at the structure, which DFT may not use (9 atoms): 13 s on 4 vCPUs (AMD EPYC).", "r²SCAN single point, 3 runs (9 atoms): from 15 s (512 k-points, light settings) to 20 s (98 k-points, spin-polarised) on 4 vCPUs (AMD EPYC), summing to 52 s.", "r²SCAN single point, 18 runs: from 9 s (9 atoms, 480 k-points, spin-polarised, light settings) to 29 s (18 atoms, 240 k-points, spin-polarised, light settings) on 16 vCPUs (AMD EPYC), summing to 4.7 min.", "r²SCAN relaxation (9 atoms, 384 k-points, 6 steps): 10 s on 16 vCPUs (AMD EPYC).", "r²SCAN single point with band energies (9 atoms, 480 k-points, bands at 614 k-points): 11 s on 16 vCPUs (AMD EPYC).", "Together these used 85 vCPU-minutes."]}}